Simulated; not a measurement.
{"formula": "MgB9N", "space_group": "R-3m", "property": "point defect", "of": {"defect": "Mg vacancy"}, "method": {"name": "HSE06 supercell at one k-point, with the atoms held where r²SCAN left them after a search in PBEsol, and corrected for its size", "program": "VASP 6.6.1, with our DFT code for the band gap and the permittivities, our DFT code for the step to the valence-band top, and pydefect 0.10.1 for the correction", "known_error": "This sort of defect wasn't checked systematically, but donors' levels deeper than 0.1 eV were 0.3 eV from measured ones on average, and anion vacancies' 0.5 eV. Any check of this hybrid's levels against measurement, here or in the notes, used r²SCAN's step from the supercell's highest filled level to the valence-band top. None was repeated with the hybrid's own step, which is used here. That step is calculated in our DFT code, and is taken to be the same in VASP."}, "notes": ["Charges from +2 to −2 were calculated, in a supercell of 88 atoms whose images lie 9.2 Å apart. There, at one mean-value k-point, away from Γ, VASP relaxed 13 defect structures with PBEsol, and then, with r²SCAN, the best at each charge that the defect held. A relaxation stops, often at its first step in the second functional, once it is predicted to gain under 4 meV more in the first or 8 meV in the second, and that gain is counted. One that runs out of steps may have up to 50 meV left. The size correction (after Kumagai and Oba) uses a static permittivity of 9.3 to 17.5 by axis.", "The remaining notes are on the crystal's structure and ground state.", "The gap in r²SCAN is typically 20 to 30% too narrow, by our tests."], "caution": "Some of these results are doubtful; see the notes after them.", "values": {"host_band_gap_eV": 2.37, "stable_charges": [0, -1, -2], "further_charges_may_be_stable": true, "transition_levels": [{"charges": "0/-1", "above_valence_band_eV": null, "below_conduction_band_eV": null}, {"charges": "-1/-2", "above_valence_band_eV": 0.89, "below_conduction_band_eV": 1.48}]}, "structure": {"cell": {"a": 5.478, "c": 19.987}, "sites": [["Mg", "6c", 0, 0, 0.1959], ["B", "18h", 0.1059, 0.8941, 0.5362], ["B", "18h", 0.1078, 0.8922, 0.0676], ["B", "18h", 0.1562, 0.8438, 0.6827], ["N", "6c", 0, 0, 0.3004]], "relaxed_in": "r²SCAN", "starting_structure": "a measured one from the Crystallography Open Database"}, "ground_state": {"method": "r²SCAN", "program": "our DFT code", "energy_above_hull_meV_per_atom": 0, "magnetic_order": "none"}, "notes_on_the_results": {"notes": ["VASP then ran HSE06 on three of the defect's structures and on the perfect cell, with the atoms held. Those are the states that were stable in r²SCAN or might become so, and the hybrid hasn't tested any other charge. The valence-band top is the perfect cell's highest level, moved by HSE06's own step from its k-point to the true top, and the gap of 2.4 eV is HSE06's by our DFT code. The step from the perfect cell's highest filled level to the valence-band top is 0.56 eV, by two HSE06 runs in our DFT code on r²SCAN's structures: the perfect supercell at its one k-point, and the crystal's own cell on a k-mesh. Having only one k-point shifts that level, usually downwards through the exact exchange, and counting the step from it cancels that error.", "As the Fermi level rises through the gap, the defect's charge goes from 0 to −1, then −2. (0/−1) isn't settled: at a charge of 0, a further hole may well be held like the one before it, but this method can't show by how much. (−1/−2) lies 0.89 eV above the valence-band top and 1.48 eV below the conduction-band bottom. It isn't known whether the defect can turn positive.", "Counting from the valence-band top, the study from r²SCAN's energies, in the same gap, has (0/−1) not settled; (−1/−2) at 1.06 eV.", "At a charge of −1, with one unpaired electron and 50% of the atoms' spin on one N, its nearest N (at first 2.09 Å away) moves about 0.2 Å outwards, and its 3 nearest B (at first 2.52 Å away) move by under 0.05 Å on average. At a charge of −2, its nearest N (at first 2.09 Å away) moves about 0.1 Å outwards, and its 3 nearest B (at first 2.52 Å away) move by under 0.05 Å on average.", "These further numbers aren't settled. By HSE06's own states, at 0, −1 and −2, (0/−1) lies 0.24 eV inside the valence band. The energy of so spread a hole depends on the cell. At its one k-point, the perfect crystal's highest filled level lies 0.56 eV below the valence-band top, and the hole gains up to 0.19 eV by exchange with itself."]}, "run_times": {"this_property": ["Our DFT code, r²SCAN single point (22 atoms, 108 k-points): 7 s on 4 vCPUs (Intel Xeon 6975P-C).", "Our DFT code, HSE06 single point with band energies (22 atoms, 108 k-points, bands at 3 k-points): 1.8 min on 16 vCPUs (Intel Xeon).", "Our DFT code, r²SCAN single point with band energies (22 atoms, 128 k-points, bands at 4 k-points): 5 s on 4 vCPUs (Intel Xeon 6975P-C).", "Our DFT code, r²SCAN DFPT Γ-point phonons, permittivity and Born charges with their ground state (22 atoms, 108 k-points, 108-point k-mesh for the density and further k-points of its own for the field's response): 21 s on 16 vCPUs (AMD EPYC).", "pydefect, finite-size charge corrections, 14 runs: 2 to 3 s each on 4 vCPUs (AMD EPYC), summing to 29 s.", "Our DFT code, HSE06 single point of the perfect supercell for the step to the valence-band top (88 atoms, 1 k-point): 27 s on 16 vCPUs (Intel Xeon).", "Our DFT code, HSE06 single point with band edges for the step to the valence-band top (22 atoms, 144 k-points): 37 s on 16 vCPUs (Intel Xeon).", "Its runs, timed or not, include those on the perfect crystal, and the semilocal search for the defect's structures."]}}